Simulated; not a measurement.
{"formula": "Tl3La2HoSe6", "space_group": "C2/m", "property": "band gap", "method": {"name": "HSE06, without phonons or spin–orbit coupling, but for the values that name the coupling", "program": "our DFT code", "known_error": "In our tests on six semiconductors with 4f electrons in the core, HSE06's gap was narrower than the measured one, mostly an edge of absorption, by 0.35 eV on average and by up to 0.6."}, "notes": ["HSE06's band edges were sought on its k-mesh, at points where the ground state's bands lie at or near their edges, and where its own levels pointed to a narrower gap. So a place that symmetry doesn't fix is usually taken from those bands, and is only rough.", "Real 4f levels can lie within the gap, and absorb light below it.", "Coordinates of k are in the reciprocal axes of the conventional cell.", "The remaining notes are on the crystal's structure and ground state.", "Ho is calculated as trivalent, with its 4f electrons held in the core, so their moment and levels are left out. Its PAW file is pslibrary's, regenerated with an added f projector that was set by agreement with VASP.", "The ground state's values with spin–orbit coupling are our DFT code's without it, plus the changes that VASP finds in r²SCAN, since our DFT code can't add it with our PAW files that hold 4f electrons in the core."], "values": {"band_gap_eV": 1.86, "gap_type": "indirect", "valence_top_at": "zone-boundary point k = (0, 0, 0.5)", "conduction_bottom_at": "near k = (0.65, 0, −0.56)", "least_direct_gap_eV": 2.3, "least_direct_gap_at": "zone-boundary point k = (0, 0, 0.5)", "band_gap_with_spin_orbit_eV": 1.8, "least_direct_gap_with_spin_orbit_eV": 2.26}, "structure": {"cell": {"a": 7.443, "b": 12.878, "c": 8.025, "beta": 107.97}, "sites": [["Tl", "2a", 0, 0, 0], ["Tl", "4g", 0, 0.3313, 0], ["La", "4h", 0, 0.1665, 0.5], ["Ho", "2d", 0, 0.5, 0.5], ["Se", "4i", 0.2522, 0, 0.7141], ["Se", "8j", 0.2296, 0.3405, 0.71]], "relaxed_in": "r²SCAN+rVV10", "starting_structure": "a calculated one from the Alexandria database"}, "ground_state": {"method": "r²SCAN+rVV10", "program": "our DFT code", "energy_above_hull_meV_per_atom": 6, "band_gap_eV": 1.62, "band_gap_with_spin_orbit_eV": 1.55, "magnetic_order_without_4f_moments": "none"}, "notes_on_the_results": {"notes": ["The gap with spin–orbit coupling is HSE06's, less the 0.06 eV that the coupling takes from the gap in VASP's r²SCAN on this structure. That is only an estimate. The least direct gap with it is estimated in the same way. The coupling can't be added in our DFT code, since our PAW files with 4f electrons in the core are only scalar-relativistic."]}, "run_times": {"this_property": ["Our DFT code, HSE06 single point with band energies (12 atoms, 3×3×3 k-mesh, bands at 10 k-points): 4.2 min on 16 vCPUs (Intel Xeon)."]}}